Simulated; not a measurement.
{"formula": "BiCdO3", "space_group": "R3", "property": "orbital make-up of the electronic states", "method": {"name": "r²SCAN, with Löwdin's projections of the states", "program": "our DFT code", "known_error": "In our tests on 61 crystals, our DFT code and VASP agreed within 0.05 eV on a centre and 1 point on a share nine times in ten, but another choice of orbitals often changes a share by 10 to 60% of itself, and typically moves a centre by 0.1 eV, or by 0.3 for an early metal's d and 0.7 for a metal's p."}, "notes": ["Our DFT code projects the states on free atoms' orbitals, made orthogonal by Löwdin's method, and our own script averages over energy, so counts and shares are approximate.", "A shell's centre is the mean energy of the middle 80% of its filled states, over all its element's atoms, and its marks are the means around their 10% and 90% points. Its count includes its share of the bonds, so a formally empty shell has one too.", "What a shell has below the lowest energy that is counted, as in the 2s bands of N, O and F, is left out, so its count can be short.", "In our tests against measurement (in arXiv:1505.05245 and arXiv:2007.11150), r²SCAN put the d states of Zn and Cd 1.6 to 3.2 eV too high.", "Energies are from the valence-band top, and states are counted down to −12 eV, or −17 for Bi 6s and Cd 4d. A shell may have gaps between its marks, so its centre is a mean and needn't be a level. Weight in a distant band can pull a mark far out, and the centre too.", "The shares of the highest filled and the lowest empty state are means over any states that are degenerate with them. Those within 0.3 eV can differ, since a flatter band nearby can outweigh that state.", "The rest of the states lies in shells that aren't named, such as most elements' outer s, or in no orbital, as between the atoms. Most metals' empty p shells aren't projected on, so their neighbours' counts and shares take in part of that weight.", "These states are calculated without spin–orbit coupling, which would split Bi 6p.", "The remaining notes are on the crystal's structure and ground state.", "The gap of an oxide of Zn, Cd, In or tetravalent Sn in r²SCAN is often half the real one."], "structure": {"cell": {"a": 5.816, "c": 14.757}, "sites": [["Bi", "3a", 0, 0, 0], ["Bi", "3a", 0, 0, 0.287], ["Cd", "3a", 0, 0, 0.5045], ["Cd", "3a", 0, 0, 0.7756], ["O", "9b", 0.013, 0.3828, 0.5547], ["O", "9b", 0.023, 0.7338, 0.3811]], "relaxed_in": "r²SCAN", "starting_structure": "a calculated one from the Materials Project"}, "values": {"filled_shells": {"Bi 6s": {"electrons_per_atom": 1.4, "centre_eV": -8.96, "lower_mark_eV": -10.2, "upper_mark_eV": -1.9}, "Bi 6p": {"electrons_per_atom": 1.2, "centre_eV": -4.16, "lower_mark_eV": -6.1, "upper_mark_eV": -2.6}, "Cd 4d": {"electrons_per_atom": 9.9, "centre_eV": -7.03, "lower_mark_eV": -7.4, "upper_mark_eV": -5.6}, "O 2p": {"electrons_per_atom": 5.1, "centre_eV": -2.76, "lower_mark_eV": -6.0, "upper_mark_eV": -1.1}}, "shares_within_0.3_eV_of_the_valence_band_top_percent": {"O 2p": 78, "Bi 6s": 17, "Cd 4d": 2, "Bi 6p": 1, "the rest": 3}, "shares_within_0.3_eV_of_the_conduction_band_bottom_percent": {"O 2p": 57, "Bi 6s": 25, "Bi 6p": 3, "the rest": 15}, "shares_of_the_highest_filled_state_percent": {"O 2p": 78, "Bi 6s": 18, "Cd 4d": 2, "the rest": 2}, "shares_of_the_lowest_empty_state_percent": {"O 2p": 58, "Bi 6s": 23, "Bi 6p": 4, "the rest": 15}}, "ground_state": {"method": "r²SCAN", "program": "our DFT code", "energy_above_hull_meV_per_atom": 22, "magnetic_order": "none"}, "notes_on_the_results": {"notes": ["The remaining notes are on the crystal's structure and ground state.", "Another structure of this formula, one from our own calculations in space group R3 too but with its atoms arranged differently, lies 17 meV per atom below the crystal."]}, "run_times": {"this_property": ["Our DFT code, r²SCAN single point with density of states (10 atoms, 6×6×6 k-mesh, 12×12×12 k-mesh for the density of states): 43 s on 16 vCPUs (Intel Xeon)."]}}